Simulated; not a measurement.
{"material": "A free film of polar orthorhombic (Pca2₁) HfO2 with (011) faces, 8 layers of cations thick, at its crystal's own lattice, with 1 × (HF taken up) on each face of the cell", "series": ["A free film of polar orthorhombic (Pca2₁) HfO2 with (011) faces, 8 layers of cations thick, at its crystal's own lattice, with both faces ended alike. What changes is the ending.", "A free film of HfO2 with faces that come from the fluorite cube's {110}, 8 layers of cations thick, at its crystal's own lattice, with 1 × (HF taken up) on each face of the cell. What changes is the phase and its face.", "A free film of a compound in the phase polar orthorhombic (Pca2₁) with (011) faces, 8 layers of cations thick, at its crystal's own lattice, with 1 × (HF taken up) on each face of the cell. What changes is the compound.", "A free film of polar orthorhombic (Pca2₁) HfO2 with (011) faces, 8 layers of cations thick, at its crystal's own lattice, with n × (HF taken up) on each face of the cell. What changes is the number n."], "method": "Plane-wave PAW DFT in VASP 6.6.1, with static nuclei and a 600 eV cutoff, on a neutral periodic film of Hf16O32F2H2 with 14 Å of vacuum and a dipole correction. It was cut from the crystal's r²SCAN+rVV10 structure (indexed on a cell of 5.225, 5.015 and 5.038 Å at 90.0°, 90.0° and 90.0°), with a face of 5.225 × 7.108 Å at 90.0°. Energies are on a 2×1 k-mesh that is shifted off Γ. Levels are on a 2×2 one with Γ, which can miss a band's edge, and so are HSE06's energies, as differences from r²SCAN+rVV10's. One-shot HSE06 is HSE06's energy and levels on r²SCAN+rVV10's orbitals, without self-consistency. There is no vibrational energy, substrate or electrode. The learned potential PET-MAD, with an electrostatic term of ours, relaxed 870 arrangements of a face on 1 cut of the crystal, with the inside held, and then 46 whole films. It also relaxed 1 start made from the forms that like films take at another thickness or strain, in a smaller cell or in a like compound. With steps from PET-MAD, r²SCAN+rVV10 relaxed 4 structures, and this is the lowest that keeps the phase. The others ended +0.15, +0.16 and -0.47 eV from it. No larger cell was searched, and no other phase unless this film or a like one fell into it. Every atom was free, with no symmetry. The other functionals' values are single points on that structure and on its crystal's. By our own marks, a film keeps its phase if at most a twentieth of its middle layers' bonds break, as few are new, and as vectors they lie within 0.35 Å of the crystal's on average. A bond that moves by over 1.2 Å counts as broken.", "known_errors": ["We have no measured energy for this sort of ending.", "The crystals' ionisation energies in HSE06, one-shot or self-consistent, against 9 from photoemission on oxides and GaN: 7% off on average (our mark is 10%), and 3 are too large in size; the changes between them are 71% off (mark 50%), and 24 of 27 go the right way. This missed our marks.", "A search with twice the effort, from another seed, found a lower form, by over 0.02 J/m², in 3 of 34 films with an ending or moved ions that keep their phase. The largest gain was 0.09 J/m², or 8% of their mean surface energy.", "The records give the forms so found, but a film with no such start may have missed as much.", "With hydrogen on the faces, the levels depend on which of several nearly tied arrangements is lowest. In 33 of our first 94 watered films with several forms, those within 0.1 eV of each other differed by over 0.5 eV in the vacuum's step, and by up to 1.9 eV, or 30% of an ionisation energy.", "In PBEsol, Quantum ESPRESSO's energies for each area differ from VASP's by 1.1% on average, in 82 of our bare films.", "On average over the 348 of our bare HfO2 films that had both, one-shot HSE06 differs from self-consistent HSE06 by 0.3% in the energy for each area, +0.05 eV (+0.6%) in the ionisation energy and +0.13 eV (+2.5%) in the gap.", "Another code, our DFT code, with its own PAW files, puts the polar, antipolar and tetragonal crystals' r²SCAN+rVV10 energies over the monoclinic's within 2.1 meV per cation of VASP's, and within 3.5%."], "doubts": ["Some of these results are doubtful; see the notes after them."], "thickness_at_the_crystal's_density_nm": 1.42, "r²SCAN+rVV10_phase": "Of the 81 bonds that its middle has as cut, it has broken 0, and it has made 1 new. As vectors they lie 0.17 Å from the crystal's. The coordination there is 6.5. So it keeps its phase. It is only metastable, as another film that was found lies 0.47 eV a cell (29 meV per cation) lower in r²SCAN+rVV10, at the same lattice. Of the 81 bonds that that one's middle has as cut, it has broken 9, and it has made 8 new. As vectors they lie 0.62 Å from the crystal's. The coordination there is 6.3. So it has left its phase, as it was cut. Of the compound's crystals that we calculated, each turned and strained to fit, the nearest to its middle is tetragonal (P4₂/nmc), with the atoms a root-mean-square 0.21 Å off, and the next is cubic P-43m (the rhombohedral R3m phase before any strain), at 0.28 Å. That is no close fit.", "energies": {"about": "The film's energy over that of its crystal and the gases, for the area of its two faces, so it's their mean. The cell takes up 2 HF, as free molecules at 0 K.", "excess_energy_J_per_m2": {"r²SCAN+rVV10": 0.987, "r²SCAN": 0.761, "PBEsol": 0.701, "LDA": 0.809, "one-shot HSE06": 0.662, "spread_as_percent_of_the_main_value": 33}, "the_compound's_usual_phase": "monoclinic (P2₁/c)", "the_film's_energy_over_that_phase's_crystal_and_the_gases_meV_per_cation": {"r²SCAN+rVV10": 330.9, "r²SCAN": 282.1, "PBEsol": 263.1, "LDA": 283.0, "one-shot HSE06": 263.6}, "its_own_crystal's_part_of_that_meV_per_cation": {"r²SCAN+rVV10": 44.8, "r²SCAN": 61.7, "PBEsol": 60.0, "LDA": 48.6, "one-shot HSE06": 71.9}, "coverage": "2.69 × (HF taken up) per nm²", "energy_of_the_change_from_the_bare_film_eV": {"for": "each (HF taken up)", "r²SCAN+rVV10": -2.709, "r²SCAN": -2.613, "PBEsol": -2.439, "LDA": -2.713, "one-shot HSE06": -2.477, "methods_agree_on_the_sign": "yes"}}, "r²SCAN+rVV10_stress": {"about": "The film's stress beyond its crystal's, as the mean of its two faces. It's positive where a face would shrink, and x is along the cell's first axis.", "excess_stress_N_per_m": {"xx": -1.44, "yy": 0.74, "xy": -0.15}}, "r²SCAN+rVV10_polarisation": {"the_crystal's_bound_charge_by_formal_charges": "0.91 e on each face of the cell (39 μC/cm²), positive on the bottom", "cations'_mean_shift_against_the_anions_along_x_y_and_the_normal_A": {"in_the_crystal": [0.0, 0.204, -0.203], "in_the_film's_middle": [-0.002, 0.199, -0.066]}, "about_that_shift": "The film's is the crystal's, plus the mean change in each middle cation's offset from the centre of the 8 anions that are its nearest in the unstrained crystal.", "that_shift_in_the_middle_along_the_crystal's_as_percent_of_it": 65}, "levels_eV": {"the_top's_vacuum_over_the_bottom's": {"r²SCAN+rVV10": 2.26, "r²SCAN": 2.26, "PBEsol": 2.07, "LDA": 2.06}, "about_the_edges": "Against the vacuum beside each face. The film's own edges are its last filled and first empty levels, wherever in the film they lie. The crystal's edges are those of the bulk, placed by the mean potential at the middle layers' cations, so they leave out surface states and confinement.", "the_film's_own_edges": {"r²SCAN+rVV10": {"top": {"ionisation_energy": 8.47, "electron_affinity": 5.15}, "bottom": {"ionisation_energy": 6.21, "electron_affinity": 2.89}, "gap": 3.32}, "one-shot HSE06": {"top": {"ionisation_energy": 9.24, "electron_affinity": 4.71}, "bottom": {"ionisation_energy": 6.97, "electron_affinity": 2.45}, "gap": 4.53}}, "the_crystal's_edges": {"r²SCAN+rVV10": {"top": {"ionisation_energy": 9.26, "electron_affinity": 4.25}, "bottom": {"ionisation_energy": 6.99, "electron_affinity": 1.99}, "gap": 5.01}, "one-shot HSE06": {"top": {"ionisation_energy": 10.01, "electron_affinity": 3.74}, "bottom": {"ionisation_energy": 7.75, "electron_affinity": 1.48}, "gap": 6.27}}, "change_in_the_crystal's_ionisation_energy_from_the_bare_film_as_the_faces'_mean": {"r²SCAN+rVV10": 1.78, "one-shot HSE06": 1.77, "methods_agree_on_the_sign": "yes"}}, "r²SCAN+rVV10_structure": {"about": "Coordinations are Hoppe's effective ones, with their weighted bond lengths. An anion's charge is Bader's, with its hydrogens'. A face's anions are those down to 1.2 Å under its outer layer of cations.", "space_group_within_0.05_A": "P1", "its_cut_leaves_two_like_faces": false, "the_crystal": {"coordination": 6.8, "bond_A": 2.131, "bader_charge_e": 2.66, "anions": ["4 O on 3 cations at 2.10 Å, -1.32 e", "4 O on 4 cations at 2.17 Å, -1.34 e"]}, "layers_of_cations_from_the_top": {"coordination": [5.7, 6.4, 6.6, 6.4, 6.5, 6.4, 6.9, 5.7], "bond_A": [2.079, 2.121, 2.119, 2.113, 2.119, 2.112, 2.137, 2.072], "bader_charge_e": [2.66, 2.65, 2.66, 2.66, 2.66, 2.65, 2.66, 2.62]}, "spacings_between_them_A": [1.582, 1.904, 1.703, 1.863, 1.726, 1.954, 1.468], "their_changes_from_the_crystal's_percent": [-11.0, 7.2, -4.2, 4.9, -2.9, 10.0, -17.4], "each_face's_anions_and_any_foreign_ones_inside": {"top": ["1 F on 1 cation at 1.91 Å, -0.69 e", "1 O on 2 cations at 2.01 Å, -1.26 e", "3 O on 3 cations at 2.08 Å, -1.29 e", "1 OH on 2 cations at 2.17 Å, -0.68 e"], "bottom": ["1 F on 1 cation at 1.92 Å, -0.71 e", "3 O on 3 cations at 2.10 Å, -1.30 e", "1 OH on 2 cations at 2.20 Å, -0.70 e"]}, "cell_A": [[5.225, 0.0, 0.0], [0.0, 7.108, 0.0], [0.0, 0.0, 30.3]], "fractional_positions": {"F": "0.5493 0.2458 0.7687; 0.9906 0.9391 0.2313", "H": "0.1653 0.9343 0.7284; 0.5885 0.6218 0.2704", "O": "0.3485 0.9526 0.7224; 0.2754 0.4998 0.7075; 0.8434 0.8890 0.7052; 0.7463 0.4608 0.6983; 0.1401 0.2135 0.6643; 0.6309 0.1475 0.6488; 0.2366 0.7518 0.6475; 0.7333 0.7064 0.6364; 0.3498 0.4678 0.6014; 0.8634 0.3932 0.5914; 0.2661 0.0040 0.5879; 0.7679 0.9644 0.5811; 0.1420 0.7198 0.5429; 0.6415 0.6534 0.5305; 0.2286 0.2523 0.5278; 0.7260 0.2148 0.5228; 0.3636 0.9669 0.4855; 0.8703 0.9057 0.4703; 0.2895 0.5041 0.4694; 0.7819 0.4656 0.4652; 0.1421 0.2206 0.4270; 0.6316 0.1471 0.4104; 0.2347 0.7561 0.4094; 0.7293 0.7169 0.4038; 0.8478 0.4041 0.3612; 0.3259 0.4710 0.3580; 0.2655 0.0118 0.3517; 0.7662 0.9631 0.3414; 0.1908 0.7313 0.3008; 0.6916 0.6339 0.2965; 0.2721 0.2468 0.2895; 0.7863 0.2417 0.2886", "Hf": "0.4673 0.2484 0.7074; 0.5369 0.7160 0.6960; 0.0287 0.4887 0.6529; 0.9578 0.9756 0.6460; 0.4624 0.7454 0.5873; 0.5286 0.2269 0.5859; 0.9700 0.4745 0.5305; 0.0278 0.9970 0.5303; 0.4759 0.2402 0.4701; 0.5403 0.7309 0.4676; 0.0351 0.5005 0.4164; 0.9658 0.9849 0.4074; 0.4685 0.7553 0.3519; 0.5442 0.2280 0.3430; 0.0347 0.4648 0.3062; 0.0353 0.0131 0.2917"}}, "notes_on_the_results": {"doubts": ["By formal charges, the crystal's polarisation and any moved ions leave over 11 μC/cm² on each face. So its energy and stress include those of the field and the changed polarisation throughout it, and aren't its faces' own.", "Any faces with which it leaves its phase are passed over, so its faces needn't be those that it has at other thicknesses.", "The bare film that its change counts from is only metastable, 0.36 J/m² over one that has left the phase, in r²SCAN+rVV10.", "No barrier towards the lower film was calculated, so this one may only rest on a shoulder on the way there."]}, "run_times": ["a crystal's r²SCAN+rVV10 relaxation in VASP, with steps from PET-MAD, 6 runs (12 atoms): 264 to 519 s each on 8 vCPUs (AMD EPYC).", "a search of the faces with the learned potential PET-MAD, 5 runs (48 to 52 atoms): 299 to 522 s each on 16 vCPUs (AMD EPYC, Intel Xeon).", "a film's r²SCAN+rVV10 relaxation in VASP, with steps from PET-MAD, 11 runs (48 to 52 atoms): 520 to 2,194 s each on 16 vCPUs (AMD EPYC, Intel Xeon).", "relaxations with the learned potential PET-MAD, 3 runs (48 to 52 atoms): 41 to 75 s each on 8 vCPUs (AMD EPYC).", "a film's single points in VASP, in r²SCAN+rVV10, r²SCAN, PBEsol and the LDA, with Bader's charges by critic2, 2 runs (48 to 52 atoms): 600 to 912 s each on 16 vCPUs (AMD EPYC, Intel Xeon).", "a film's one-shot HSE06 single point in VASP, after one in r²SCAN+rVV10, 2 runs (48 to 52 atoms): 608 to 687 s each on 16 vCPUs (Intel Xeon).", "a crystal's single points in VASP, in r²SCAN+rVV10, r²SCAN, PBEsol and the LDA, with Bader's charges by critic2, 2 runs (12 atoms): 138 to 257 s each on 8 vCPUs (AMD EPYC, Intel Xeon).", "a crystal's one-shot HSE06 single point in VASP, after one in r²SCAN+rVV10, 3 runs (12 atoms): 124 to 135 s each on 8 vCPUs (AMD EPYC, Intel Xeon).", "a crystal's r²SCAN+rVV10 relaxation in VASP, with steps from PET-MAD, 3 runs (12 to 24 atoms): 415 to 482 s each on 16 vCPUs (AMD EPYC).", "a crystal's single points in VASP, in r²SCAN+rVV10, r²SCAN, PBEsol and the LDA, with Bader's charges by critic2 (12 atoms): 176 s on 16 vCPUs (AMD EPYC).", "a film's HSE06 single point in VASP, after one in r²SCAN+rVV10 (48 atoms): 4,595 s on 32 vCPUs (AMD EPYC).", "a crystal's HSE06 single point in VASP, after one in r²SCAN+rVV10 (12 atoms): 711 s on 32 vCPUs (AMD EPYC).", "a molecule's r²SCAN+rVV10 relaxation in VASP, and its single points in the other functionals (2 atoms): 496 s on 16 vCPUs (AMD EPYC)."]}